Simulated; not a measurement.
{"formula": "MgRh6In5", "space_group": "Cmmm", "property": "Bader charges", "method": {"name": "r²SCAN, with Bader's analysis of the density", "program": "our DFT code", "known_error": "In our tests on over 100 crystals, our DFT code's and VASP's mean charges of an element differed by 0.01 e in the median, and by about 0.3 e at most, in perchlorates, where our DFT code's match a calculation with all the electrons."}, "notes": ["Sites are numbered by element in the order of the structure's list, and are given only where an element's atoms differ by 0.05 e or more.", "A Bader charge is not an oxidation state: in a salt it's usually smaller, and in an alloy it also counts how the atoms share the space.", "Our own script averages the atoms' charges, and gives any maximum of the density on a bond between two like atoms of a non-metal or metalloid to those atoms.", "Electrons between the atoms, as in an electride, count as an atom's unless the density has a maximum there."], "values": {"mean_charges_e": {"Mg": 1.61, "Rh": -0.81, "In": 0.65}, "charges_of_unlike_sites_e": {"Rh1": -0.88, "Rh2": -0.78, "In1": 0.64, "In2": 0.61, "In3": 0.7}, "mean_basin_volumes_Å3": {"Mg": 5.3, "Rh": 19.0, "In": 15.0}}, "structure": {"cell": {"a": 4.501, "b": 13.506, "c": 6.38}, "sites": [["Mg", "2a", 0, 0, 0], ["Rh", "4l", 0, 0.5, 0.2522], ["Rh", "8n", 0, 0.1674, 0.249], ["In", "2d", 0, 0, 0.5], ["In", "4i", 0, 0.3369, 0], ["In", "4j", 0, 0.3333, 0.5]], "relaxed_in": "r²SCAN", "starting_structure": "a calculated one from the Alexandria database"}, "ground_state": {"method": "r²SCAN", "program": "our DFT code", "energy_above_hull_meV_per_atom": 0, "magnetic_order": "none"}, "run_times": {"this_property": ["Our DFT code, r²SCAN single point with Bader charges (12 atoms, 480 k-points): 15 s on 16 vCPUs (Intel Xeon)."]}}